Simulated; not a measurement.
{"formula": "C", "crystal": "diamond", "space_group": "Fd-3m", "property": "how much a point defect lowers the lattice thermal conductivity", "of": {"defect": "B on C's site", "site": "8a (0.125, 0.125, 0.125)", "charge": 0, "unpaired_electrons": 1, "guest's_distance_from_that_site_in_r²SCAN_Å": 0.02, "masses_amu": {"B": 10.8, "C": 12.0}, "1e20_per_cm3_as_percent_of_the_atoms": 0.056}, "series": ["Defects on C's site in diamond, at a charge of 0, as scatterers of heat", "B on C's site in diamond, at each charge, as a scatterer of heat", "B on C's site in different crystals, at a charge of 0, as a scatterer of heat"], "method": {"programs": "VASP 6.6.1 for the forces, phono3py 4.13 for three-phonon scattering and the Boltzmann equation, FourPhonon 1.3 for four-phonon scattering, and our own scripts for the sum over the three lowest branches, isotope scattering (by Tamura's formula), relaxations, force constants and T-matrix", "steps": ["The defect's spin and starting structure were taken from a separate search of ours in VASP, among several structures.", "It was relaxed in r²SCAN in supercells of 64 and 216 sites, and from r²SCAN's structure in HSE06 and in PBEsol in 64, each at that method's own lattice constants, with its spin held. Since one k-point can distort a defect in the small supercell, r²SCAN relaxed it there with 4 symmetric ones, and the force that one alone then leaves was taken out of the other two methods' relaxations. Its distances and stretching constants are given for the large supercell in r²SCAN, and for the small one in the other two. ", "In each of those, force constants were calculated for the guest and its first neighbours, and for any far-moved or spin-bearing atoms and their neighbours, by moves of ±0.02 Å, with symmetry used for equivalent atoms. In r²SCAN's small supercell that was done for the nearest 17 atoms, out to about the second neighbours, and every method takes the outer ones' part from there. HSE06 and PBEsol take the change from the small supercell to the large one from r²SCAN. Further out, to about 7 Å, the change in the force constants comes from the defect's strain and the pure crystal's third-order constants.", "Each phonon's rate of scattering is the T-matrix's, which holds to all orders for one defect in an endless crystal (after Mingo and others, 2010). It's averaged over the defect's orientations, multiplied by the concentration, and added to the phonon's other rates. A rate that is given for a frequency is a weighted mean over the phonons within about 12% of it, each scaled to it as the fourth power (or within about 20% and as the square, for the pure crystal's). So near a sharp resonance it can be far from the rate at that very frequency. Mass and bonds interfere, so their separate parts don't add up to the whole. A resonance here is a frequency at which one scattering channel's phase shift rises through an odd multiple of π/2, where that channel scatters as strongly as it can. It may be sharp or very broad, and is counted only if the shift goes on by at least 0.1π before it falls back. The shifts are found with the crystal's spectrum smoothed over about 0.2% of its highest frequency, so a resonance that needs a sharper feature of that spectrum, such as a flat band's edge, isn't counted. In 200 tests on coarser grids of frequencies and wavevectors, 96% gave the same result within 3%. In the others the lowest resonance moved by up to 60%, or was found on only one grid.", "The pure crystal was relaxed in each method, at 0 K and with no thermal expansion. HSE06's was relaxed in r²SCAN with the hybrid's change in the forces and stress added, as found in a supercell of 64 atoms.", "Its harmonic force constants come from moving each atom by ±0.02 Å, in r²SCAN in a supercell of 216 atoms. HSE06's and PBEsol's are those, plus the method's own difference from r²SCAN in 64 atoms. Each supercell has one k-point, away from Γ, and a cutoff of 420 eV.", "Its third- and fourth-order constants were fitted to the forces in small, randomly shaken supercells, in r²SCAN and in PBEsol. HSE06 has no fit of its own. It takes r²SCAN's, with the third order multiplied by 1.06, the ratio of the two methods' cubic forces in one shaken supercell.", "The conductivity is the lattice's alone, with three-phonon, four-phonon and natural isotope scattering, and is a mean over directions unless one is named. Relaxation times were summed over a mesh of 29,791 wavevectors, except in the three lowest branches, which our own script summed over 6,000 distinct ones that crowd towards Γ. There the three- and four-phonon rates are interpolated, with the three-phonon ones near Γ calculated on meshes two and four times as fine. For longer waves than were calculated, both are taken to fall as the square of the frequency. What the full solution of the Boltzmann equation adds to the relaxation times' result was taken from a mesh of 9,261 wavevectors, and the tunnelling between branches was added."], "known_error": "This method missed our pass mark against measurements at 300 K. For 11 impurities that give few free carriers, r²SCAN's added thermal resistivity is typically off by a factor of 1.6, either way, where the mark was 1.5. The worst three are off by 2.5 to 3, and the conductivity itself typically by 22%. Of 21 pairs of their samples that differ clearly, 15 are in the right order. A twelfth impurity gave no result. The change in the force constants is cut off beyond the nearest atoms, in every method alike. Against r²SCAN's own forces for a frozen sound wave, on ten dopants, that put the bonds' part of the scattering off by about 10% in the middle of the acoustic band, and by a typical factor of 1.5 (2.7 at worst) at the lowest frequencies tested, either way. Against published calculations of 12 defects, r²SCAN's added resistivity is within 40% for nine. For three shallow dopants it's about two to four times smaller than theirs, which we haven't explained."}, "results": {"r²SCAN": {"mean_conductivity_at_300_K_W_per_m_K": {"pure": 2250, "1e17 per cm³": 2250, "1e18 per cm³": 2220, "1e19 per cm³": 1990, "1e20 per cm³": 1230, "1e21 per cm³": 468}, "defects_per_cm3_that_lower_it_by": {"a tenth": 8.5e+18, "half": 1.3e+20}, "with_1e20_defects_per_cm3": {"fall_at_300_K_percent": 45, "added_thermal_resistivity_at_300_K_m_K_per_kW": 0.37, "conductivity_at_300_K_with_part_of_the_scattering_W_per_m_K": {"the change of mass alone": 2220, "the change of the bonds alone": 1210}, "other_conductivities_W_per_m_K": {"at 200 K": {"pure": 4770, "with_defects": 2280}, "at 400 K": {"pure": 1540, "with_defects": 932}, "at 600 K": {"pure": 964, "with_defects": 674}, "with boundaries that limit free paths to 20 nm, at 300 K": {"pure": 77.9, "with_defects": 71.3}, "with boundaries that limit free paths to 100 nm, at 300 K": {"pure": 314, "with_defects": 244}, "with boundaries that limit free paths to 1000 nm, at 300 K": {"pure": 1220, "with_defects": 699}}, "below_which_half_of_the_heat_is_carried_by_relaxation_times_at_300_K": {"frequency_THz": {"pure": 14}, "free_path_nm": {"pure": 500}}, "mean_scattering_rates_of_phonons_at_300_K_per_ns": {"4 THz": {"by_the_defects": 0.18, "by_their_mass_alone": 0.00042, "by_their_bonds_alone": 0.18, "in_the_pure_crystal": 4.3}, "6 THz": {"by_the_defects": 0.81, "by_their_mass_alone": 0.0022, "by_their_bonds_alone": 0.82, "in_the_pure_crystal": 8.7}, "8 THz": {"by_the_defects": 2.3, "by_their_mass_alone": 0.0074, "by_their_bonds_alone": 2.4, "in_the_pure_crystal": 13}, "12 THz": {"by_the_defects": 11, "by_their_mass_alone": 0.044, "by_their_bonds_alone": 11, "in_the_pure_crystal": 19}, "16 THz": {"by_the_defects": 58, "by_their_mass_alone": 0.22, "by_their_bonds_alone": 60, "in_the_pure_crystal": 21}, "24 THz": {"by_the_defects": 45, "by_their_mass_alone": 0.98, "by_their_bonds_alone": 49, "in_the_pure_crystal": 40}}}, "lowest_resonance": "none up to 28 THz, below which over 90% of the pure crystal's heat is carried", "the_guest's_neighbours": [{"to": "3 C", "distance_Å": 1.57, "stretching_constant_eV_per_Å2": 12.9}, {"to": "1 C", "distance_Å": 1.61, "stretching_constant_eV_per_Å2": 8.1}], "C's_neighbours_in_the_pure_crystal": [{"to": "4 C", "distance_Å": 1.54, "stretching_constant_eV_per_Å2": 13.8}], "principal_stiffnesses_against_moving_that_atom_alone_eV_per_Å2": {"B": [32.9, 37.8, 37.8], "C in the pure crystal": [46.2, 46.2, 46.2]}}, "HSE06": {"mean_conductivity_at_300_K_W_per_m_K": {"pure": 2510, "1e17 per cm³": 2510, "1e18 per cm³": 2470, "1e19 per cm³": 2210, "1e20 per cm³": 1330, "1e21 per cm³": 504}, "defects_per_cm3_that_lower_it_by": {"a tenth": 7.9e+18, "half": 1.2e+20}, "with_1e20_defects_per_cm3": {"fall_at_300_K_percent": 47, "added_thermal_resistivity_at_300_K_m_K_per_kW": 0.35, "conductivity_at_300_K_with_part_of_the_scattering_W_per_m_K": {"the change of mass alone": 2480, "the change of the bonds alone": 1310}, "other_conductivities_W_per_m_K": {"at 200 K": {"pure": 5440, "with_defects": 2510}, "at 400 K": {"pure": 1700, "with_defects": 996}, "at 600 K": {"pure": 1060, "with_defects": 721}, "with boundaries that limit free paths to 20 nm, at 300 K": {"pure": 79.3, "with_defects": 72.3}, "with boundaries that limit free paths to 100 nm, at 300 K": {"pure": 323, "with_defects": 247}, "with boundaries that limit free paths to 1000 nm, at 300 K": {"pure": 1300, "with_defects": 715}}, "below_which_half_of_the_heat_is_carried_by_relaxation_times_at_300_K": {"frequency_THz": {"pure": 14}, "free_path_nm": {"pure": 580}}, "mean_scattering_rates_of_phonons_at_300_K_per_ns": {"4 THz": {"by_the_defects": 0.18, "by_their_mass_alone": 0.0004, "by_their_bonds_alone": 0.18, "in_the_pure_crystal": 3.3}, "6 THz": {"by_the_defects": 0.81, "by_their_mass_alone": 0.0021, "by_their_bonds_alone": 0.82, "in_the_pure_crystal": 6.9}, "8 THz": {"by_the_defects": 2.4, "by_their_mass_alone": 0.007, "by_their_bonds_alone": 2.4, "in_the_pure_crystal": 11}, "12 THz": {"by_the_defects": 11, "by_their_mass_alone": 0.042, "by_their_bonds_alone": 11, "in_the_pure_crystal": 17}, "16 THz": {"by_the_defects": 54, "by_their_mass_alone": 0.2, "by_their_bonds_alone": 56, "in_the_pure_crystal": 19}, "24 THz": {"by_the_defects": 51, "by_their_mass_alone": 0.95, "by_their_bonds_alone": 57, "in_the_pure_crystal": 38}}}, "lowest_resonance": "none up to 28 THz, below which over 90% of the pure crystal's heat is carried", "the_guest's_neighbours": [{"to": "2 C", "distance_Å": 1.56, "stretching_constant_eV_per_Å2": 9.3}, {"to": "1 C", "distance_Å": 1.59, "stretching_constant_eV_per_Å2": 14.6}, {"to": "1 C", "distance_Å": 1.6, "stretching_constant_eV_per_Å2": 7.0}], "C's_neighbours_in_the_pure_crystal": [{"to": "4 C", "distance_Å": 1.53, "stretching_constant_eV_per_Å2": 15.6}], "principal_stiffnesses_against_moving_that_atom_alone_eV_per_Å2": {"B": [31.6, 39.1, 39.2], "C in the pure crystal": [48.9, 48.9, 48.9]}}, "PBEsol": {"mean_conductivity_at_300_K_W_per_m_K": {"pure": 2220, "1e17 per cm³": 2220, "1e18 per cm³": 2190, "1e19 per cm³": 1960, "1e20 per cm³": 1190, "1e21 per cm³": 439}, "defects_per_cm3_that_lower_it_by": {"a tenth": 7.9e+18, "half": 1.2e+20}, "with_1e20_defects_per_cm3": {"fall_at_300_K_percent": 47, "added_thermal_resistivity_at_300_K_m_K_per_kW": 0.39, "conductivity_at_300_K_with_part_of_the_scattering_W_per_m_K": {"the change of mass alone": 2190, "the change of the bonds alone": 1160}, "other_conductivities_W_per_m_K": {"at 200 K": {"pure": 4770, "with_defects": 2180}, "at 400 K": {"pure": 1510, "with_defects": 902}, "at 600 K": {"pure": 934, "with_defects": 652}, "with boundaries that limit free paths to 20 nm, at 300 K": {"pure": 79.5, "with_defects": 72.5}, "with boundaries that limit free paths to 100 nm, at 300 K": {"pure": 319, "with_defects": 244}, "with boundaries that limit free paths to 1000 nm, at 300 K": {"pure": 1210, "with_defects": 676}}, "below_which_half_of_the_heat_is_carried_by_relaxation_times_at_300_K": {"frequency_THz": {"pure": 14}, "free_path_nm": {"pure": 490}}, "mean_scattering_rates_of_phonons_at_300_K_per_ns": {"4 THz": {"by_the_defects": 0.23, "by_their_mass_alone": 0.00045, "by_their_bonds_alone": 0.23, "in_the_pure_crystal": 4.1}, "6 THz": {"by_the_defects": 1.0, "by_their_mass_alone": 0.0023, "by_their_bonds_alone": 1.0, "in_the_pure_crystal": 8.2}, "8 THz": {"by_the_defects": 2.9, "by_their_mass_alone": 0.0079, "by_their_bonds_alone": 3.0, "in_the_pure_crystal": 13}, "12 THz": {"by_the_defects": 14, "by_their_mass_alone": 0.048, "by_their_bonds_alone": 15, "in_the_pure_crystal": 19}, "16 THz": {"by_the_defects": 73, "by_their_mass_alone": 0.25, "by_their_bonds_alone": 76, "in_the_pure_crystal": 22}, "24 THz": {"by_the_defects": 44, "by_their_mass_alone": 0.94, "by_their_bonds_alone": 48, "in_the_pure_crystal": 42}}}, "lowest_resonance": "none up to 28 THz, below which over 90% of the pure crystal's heat is carried", "the_guest's_neighbours": [{"to": "2 C", "distance_Å": 1.57, "stretching_constant_eV_per_Å2": 8.1}, {"to": "1 C", "distance_Å": 1.6, "stretching_constant_eV_per_Å2": 9.9}, {"to": "1 C", "distance_Å": 1.6, "stretching_constant_eV_per_Å2": 13.3}], "C's_neighbours_in_the_pure_crystal": [{"to": "4 C", "distance_Å": 1.54, "stretching_constant_eV_per_Å2": 14.2}], "principal_stiffnesses_against_moving_that_atom_alone_eV_per_Å2": {"B": [33.2, 36.6, 36.8], "C in the pure crystal": [45.1, 45.1, 45.1]}}}, "agreement": "At 300 K, 1e20 of these defects per cm³ lower the mean conductivity by 45% in r²SCAN, 47% in HSE06 and 47% in PBEsol. So the methods agree closely on the added resistivity, whose largest value is 1.12 times the smallest. Beside that of the C that it replaces, the guest's mean stiffness is 22% lower in r²SCAN, 25% lower in HSE06 and 21% lower in PBEsol. In every method the change of the bonds alone scatters more than that of mass. None of them has a resonance in the range that was searched.", "structure": {"host": {"cell_in_Å": {"r²SCAN": {"a": 3.561}, "HSE06": {"a": 3.543}, "PBEsol": {"a": 3.555}}, "sites_in_r²SCAN": [["C", "8a", 0.125, 0.125, 0.125]], "origin_choice": 2, "starting_structure": "a measured one from the Crystallography Open Database"}, "the_guest's_place_in_r²SCAN_as_fractions_of_the_cell": [0.127, 0.128, 0.128], "nearby_atoms_in_r²SCAN_in_Å_from_the_guest_with_x_along_a_and_y_in_the_plane_of_a_and_b": [["B", 0.0, 0.0, 0.0], ["C", -0.92, 0.9, 0.9], ["C", 0.9, -0.93, 0.9], ["C", 0.9, 0.9, -0.93], ["C", -0.92, -0.93, -0.93], ["C", -0.01, 1.78, 1.78], ["C", 1.78, 1.78, -0.02], ["C", 1.78, -0.02, 1.78], ["C", -1.79, 0.0, 1.78], ["C", -1.79, 1.78, 0.0], ["C", -1.79, -1.79, -0.01], ["C", 1.78, 0.0, -1.8], ["C", 0.0, 1.78, -1.8], ["C", -1.79, -0.01, -1.79], ["C", 0.0, -1.8, 1.78], ["C", 1.78, -1.8, 0.0], ["C", -0.01, -1.79, -1.79]]}, "notes": {"on all the methods": ["These values are for this defect alone, spread at random, with no clusters or precipitates. The higher concentrations may be far more than the crystal can dissolve.", "Scattering by the defect's spin, or by its hopping between equivalent distortions, is left out.", "In r²SCAN the defect has less symmetry in the small supercell than in the large one. So where HSE06 and PBEsol split neighbours or stiffnesses that are alike in r²SCAN, that's probably their small supercell's doing.", "Spin–orbit coupling is left out.", "In r²SCAN, the added resistivity at 1e20 per cm³ changes by 0.59% without the finest mesh of wavevectors, by relaxation times, and by 44% if the second neighbours' own force constants come from the strain alone. So the change in the bonds reaches far, and some of it probably lies beyond the atoms that were moved.", "The pure crystal's own force constants and scattering rates were calculated once beforehand, in 65 core-hours, which the runs below leave out."], "on r²SCAN": ["Force constants that should be equal differ from their mean by up to 2.40 eV/Å², or 5.2% of a host atom's stiffness, so they are rough.", "Its highest filled level lies only 0.13 eV below the lowest empty one of that spin. The force constants are sensitive to that gap, and phonons may also scatter by exciting the electrons, which is left out."], "on PBEsol": ["Its highest filled level lies only 0.15 eV below the lowest empty one of that spin. The force constants are sensitive to that gap, and phonons may also scatter by exciting the electrons, which is left out."]}, "run_times": ["r²SCAN relaxation in VASP, 2 runs (64 to 216 atoms): 163 to 563 s each on 32 vCPUs (Intel Xeon).", "r²SCAN relaxation in VASP (64 atoms): 48 s on 16 vCPUs (AMD EPYC).", "r²SCAN force constants in VASP (64 atoms): 2,856 s on 16 vCPUs (AMD EPYC).", "the change in the force constants, and the supercell's stability, 5 runs: 2 s each on 4 vCPUs (AMD EPYC, Intel Xeon).", "r²SCAN force constants in VASP, 5 runs (216 atoms): 895 to 2,222 s each on 32 vCPUs (AMD EPYC).", "the T-matrix, and the Boltzmann equation in phono3py, 3 runs: 279 to 399 s each on 16 vCPUs (AMD EPYC, Intel Xeon).", "the scattering's phase shifts, for any resonances, 3 runs: 85 to 117 s each on 16 vCPUs (AMD EPYC, Intel Xeon).", "HSE06 relaxation in VASP (64 atoms): 219 s on 16 vCPUs (Intel Xeon).", "HSE06 single point, with the orbitals' phases, in VASP (64 atoms): 184 s on 16 vCPUs (AMD EPYC).", "HSE06 force constants in VASP (64 atoms): 5,765 s on 16 vCPUs (AMD EPYC).", "PBEsol relaxation in VASP (64 atoms): 52 s on 16 vCPUs (AMD EPYC).", "PBEsol force constants in VASP (64 atoms): 633 s on 16 vCPUs (AMD EPYC)."]}